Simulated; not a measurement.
{"formula": "MgNiPt2O6", "space_group": "Cmmm", "property": "lattice thermal conductivity", "of": {"temperature_K": 600}, "method": {"name": "the phonons' Boltzmann equation with three-phonon, four-phonon and isotope scattering, and wave-like tunnelling between branches, on forces from r²SCAN+U", "program": "The DFT code, phono3py 4.13 and FourPhonon 1.3, with our own scripts for the force constants", "known_error": "In our test of r²SCAN near 300 K on 44 crystals that are bonded in three dimensions, it lay typically 13% above single crystals' measured values and 50% above polycrystals', and one in ten was off by a factor of 2."}, "notes": ["The conductivity is a mean over directions, for the perfect lattice as it is at 0 K, whether or not that survives to this temperature.", "The force constants were fitted to the forces in 128 randomly displaced supercells, with Born charges found by perturbation theory with r²SCAN+U.", "The strongest bonds set the cubic forces' share, which says little of a loosely held atom.", "The carriers' medians are weighted by the heat that each mode carries, and that of the free path needn't be the product of the other two. These medians follow whichever modes still carry the heat, so more scattering can raise them.", "Branches are counted from the lowest at each wavevector.", "The phonons' mesh has 910 wavevectors, and a listed mode's share of the heat is that of all its equivalent wavevectors together. The modes nearest Γ also stand for the longer waves that the mesh misses, so their shares, and those of the lowest frequencies, depend on the mesh. The four-phonon rates are sampled at random, so the lifetime and share of a mode that is scattered mostly that way can be far off.", "Tunnelling between branches is in the conductivity, and is left out of the shares of the heat and of the medians.", "The crystal is taken as perfectly ordered, and any mixing of its elements on one kind of site, as in a solid solution, would usually lower the conductivity, and greatly if their masses differ widely.", "An element's sites are numbered in the order in which the structure lists them.", "Wavevectors q are in the reciprocal axes of the conventional cell. After ≡ comes the shortest equivalent one.", "The values leave out spin–orbit coupling.", "The remaining notes are on the crystal's structure and ground state.", "In a compound of low-spin Fe, Co or Ni without moments, the gap in r²SCAN+U can be too wide as well as too narrow."], "values": {"conductivity_W_per_m_K": 13, "conductivity_by_axis_W_per_m_K": {"a": 12, "b": 9.6, "c": 17}, "isotopically_pure_conductivity_W_per_m_K": 13, "conductivity_in_100_nm_grains_W_per_m_K": 7.8, "conductivity_by_axis_within_one_100_nm_grain_W_per_m_K": {"a": 7.0, "b": 5.6, "c": 11}, "frequency_below_which_heat_is_carried_in_100_nm_grains_cm-1": {"50%": 105, "90%": 367}, "percent_of_heat_by_the_lowest_three_branches_in_100_nm_grains": 63, "lattice_thermal_diffusivity_mm2_per_s": 3.7, "isochoric_heat_capacity_MJ_per_m3_K": 3.55, "heat_carriers": {"median_free_path_nm": 52, "median_speed_km_per_s": 3.4, "median_lifetime_ps": 14, "percent_of_heat_capacity_that_carries_half_the_heat": 0.82}, "frequency_below_which_heat_is_carried_cm-1": {"50%": 73, "90%": 217}, "percent_of_heat_by_frequency_cm-1": {"0 to 50": 27, "50 to 100": 38, "100 to 150": 14, "150 to 200": 9, "200 to 250": 3, "250 to 300": 1, "300 to 350": 1, "350 to 400": 1, "400 to 450": 1, "over 450": 5}, "percent_of_heat_by_branch": {"1": 22, "2": 30, "3": 25, "4": 5, "5": 4, "6": 3, "7 to 30": 12}, "modes_that_carry_the_most_heat": [{"branch": 3, "at": "q = (0, 0, 1/13)", "equivalent_wavevectors": 2, "frequency_cm-1": 52, "speed_km_per_s": 6.3, "lifetime_ps": 71, "percent_of_heat": 4.1}, {"branch": 1, "at": "q = (1/7, 0, 0)", "equivalent_wavevectors": 2, "frequency_cm-1": 19, "speed_km_per_s": 2.8, "lifetime_ps": 390, "percent_of_heat": 3.5}, {"branch": 2, "at": "q = (0, 1/5, 1/13)", "equivalent_wavevectors": 4, "frequency_cm-1": 38, "speed_km_per_s": 3.7, "lifetime_ps": 110, "percent_of_heat": 3.5}, {"branch": 3, "at": "q = (1/7, 0, 1/13)", "equivalent_wavevectors": 4, "frequency_cm-1": 62, "speed_km_per_s": 5.8, "lifetime_ps": 42, "percent_of_heat": 3.1}, {"branch": 2, "at": "q = (0, 0, 1/13)", "equivalent_wavevectors": 2, "frequency_cm-1": 22, "speed_km_per_s": 2.8, "lifetime_ps": 260, "percent_of_heat": 2.9}, {"branch": 3, "at": "q = (0, 1/5, 0)", "equivalent_wavevectors": 2, "frequency_cm-1": 46, "speed_km_per_s": 6.6, "lifetime_ps": 54, "percent_of_heat": 2.7}, {"branch": 1, "at": "q = (1/7, 1/5, 1/13)", "equivalent_wavevectors": 8, "frequency_cm-1": 41, "speed_km_per_s": 3.5, "lifetime_ps": 38, "percent_of_heat": 1.8}, {"branch": 3, "at": "q = (1/7, 1/5, 1/13)", "equivalent_wavevectors": 8, "frequency_cm-1": 73, "speed_km_per_s": 5.5, "lifetime_ps": 13, "percent_of_heat": 1.5}], "heat_capacity_weighted_anharmonic_linewidth_percent_of_frequency": 2.9, "that_linewidth_without_four_phonon_scattering_percent": 1.6, "cubic_forces_at_classical_thermal_displacements_percent_of_harmonic": 17, "four_phonon_percent_of_heat_carrying_phonons_scattering": 16, "tunnelling_percent_of_conductivity": 3}, "structure": {"cell": {"a": 6.905, "b": 9.739, "c": 3.148}, "sites": [["Mg", "2a", 0, 0, 0], ["Ni", "2b", 0.5, 0, 0], ["Pt", "4f", 0.25, 0.25, 0.5], ["O", "4j", 0, 0.1436, 0.5], ["O", "8p", 0.1988, 0.3744, 0]], "relaxed_in": "r²SCAN+U (U = 2.4 eV on Ni)", "starting_structure": "a calculated one, made by putting other elements into a structure from the Materials Project or the Crystallography Open Database and relaxing it with the learned potential PET-OMat"}, "ground_state": {"method": "r²SCAN+U", "program": "dft", "energy_above_hull_meV_per_atom": 16, "magnetic_order": "none"}, "notes_on_the_results": {"notes": ["The conductivity would be 29% higher without four-phonon scattering, and unchanged in the relaxation-time approximation.", "Our own correction for the longest sound waves, which phono3py's mesh samples poorly, gives 13% of the conductivity.", "The grains' walls are taken to scatter every phonon. The conductivity in grains includes 0.37 W/(m K) of tunnelling, which was calculated again with the walls' scattering added to the modes' widths. The values by axis within one grain include tunnelling.", "By the fitted force constants, the lowest optical mode at Γ is 123 cm⁻¹, moving the atoms mostly along c, with 90% of its kinetic energy on Pt and 10% on O (10% on O2); and the lowest mode of the waves that double the cell, at the zone-boundary point q = (1, 0, 0) ≡ (0, 1, 0), is 55 cm⁻¹, moving the atoms mostly along c, with 84% of its kinetic energy on Pt and 16% on O (13% on O2). A mode can be low because its atoms are heavy, so these shares needn't show which atom is held most loosely.", "A separate calculation of its harmonic spectrum, by frozen waves, found no imaginary mode at its own wavevectors."]}, "run_times": {"this_property": ["Drawing of randomly displaced supercells: 2 s on 4 vCPUs (AMD EPYC).", "r²SCAN+U single point, 98 runs: from 8 s (50 atoms, 12 k-points) to 23 s (50 atoms, 36 k-points) on 16 vCPUs (AMD EPYC), summing to 19 min.", "r²SCAN+U single point, 34 runs: from 16 s (30 atoms, 18 k-points) to 27 s (30 atoms, 3×3×3 k-mesh) on 4 vCPUs (AMD EPYC), summing to 12 min.", "r²SCAN+U DFPT permittivity and Born charges with their ground state (10 atoms, 144 k-points, further k-points of its own for the field's response): 28 s on 16 vCPUs (AMD EPYC).", "phono3py and FourPhonon, phonon Boltzmann transport with three-phonon scattering and randomly sampled four-phonon processes, after a fit of force constants to given forces (10 atoms, 910 three-phonon q-points): 4.8 min on 16 vCPUs (AMD EPYC).", "Together these used 7.2 vCPU-hours."]}}